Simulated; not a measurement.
{"step": "cyclo[CCCH2CHCCHCH2CH]* + O* → cyclo[CCCHCH2CHCCHCH]* + OH*", "face": "Pt(111)", "about": "Part of a network of reactions for the thermal atomic layer deposition of Pt on itself. The slab was cut from the crystal at rev-vdW-DF2's lattice (a = 3.954 Å), and is 6.8 Å thick, with its lowest 50% of atoms held. In rev-vdW-DF2's tests of this slab with Cl, CO and an adatom, a finer k-mesh than the energies' moved an energy of adsorption by up to 0.02 eV (1.5%), a wider cell (where the site was the same) by 0.03 eV (1.7%), and more held layers by 0.04 eV (2.7%), where the percentages are of those energies' mean size.", "method": "Plane-wave PAW DFT in our DFT code. rev-vdW-DF2 made the structures and vibrations, from starts that learned potentials proposed, and r²SCAN+rVV10, optB88-vdW and RPBE are single points on those structures. optB88-vdW is close kin to rev-vdW-DF2, so their agreement shows little, and RPBE has no dispersion, so it binds large fragments too weakly. A star marks what is adsorbed. Each fragment is alone in its cell on a clean face, where a film that grows is crowded and rough. Energies are electronic, with no zero-point energy unless they say so. The slab is Pt76, with its lowest 38 atoms held, in a cell of 1.29 nm² by 22.5 Å, with a dipole correction. Its k-mesh is 2×2 shifted for structures and 3×3 shifted for energies, which are extrapolated from a Gaussian smearing of 0.2 eV. Each energy had a search for lower electronic states. rev-vdW-DF2's also tested for a magnet, and the other methods have spin only where it found one. Wavenumbers are with the slab held still, so by the reduced mass the stretch of a bond to one of its atoms is too low, by up to about half where that atom is much the lighter. Reactants and products are each at their lowest found, and apart, from runs that aren't among those timed here. Atoms count as bonded within 1.22 times the sum of their covalent radii plus 0.1 Å, and hollows of different stacking aren't told apart.", "search": "The learned potential PET-MAD began 18 scans and 40 guesses with the bonds half made, and refined the lowest, which it also tried at 24 other places. Another learned potential climbed from 32 copies of the lowest tops. DFT tried 3 of the lowest paths, and a lower one may exist. Moves between sites and conformers are taken to be faster than the step. One calculator jumped between all these structures, which is the likely cause of any warning on its trajectory's energy.", "known_errors": ["Against 15 barriers of small molecules on Ru, Rh, Ir and NiAl, derived from measurements (three are those of functionals that match molecular beams, one of them RPBE), the mean absolute error was 0.41 eV (46% of the mean size) in rev-vdW-DF2, 0.50 (55%) in r²SCAN+rVV10, 0.35 (39%) in optB88-vdW and 0.16 (18%) in RPBE. On average rev-vdW-DF2 put the 7 from the gas 0.56 eV (77%) too low, the 5 splittings on the surface 0.29 eV (31%) too low and the 3 recombinations 0.28 eV (22%) too high. In rev-vdW-DF2, 29 differences between them of over 0.2 eV (0.87 on average) were 58% off, and 86% had the right sign. So rev-vdW-DF2 missed our pass mark (0.2 eV and 25%, with differences under 50% off and 85% right in sign). RPBE met it. Trends between faces are barely tested. No measured case had a halogen, a precursor or a large ligand, or was on Mo or a silicide.", "A random 162 steps were searched again on PET-MAD alone, about three times as hard and from another seed. In rev-vdW-DF2 its top was over 0.1 eV lower (about 14% of a typical barrier) in 24, and that much higher in 11. Only 10 of the lower ones were converged saddles that lead to the products, and those were at most 0.5 eV lower.", "As a test of the program alone, VASP made r²SCAN+rVV10 single points on the same structures for 1099 steps of smaller fragments without spin. Its barriers differed from our DFT code's by a mean 0.004 eV (0.6% of their mean size), and by at most 0.03."], "outcome": "The top is a saddle that was converged on DFT's forces, with a negative curvature along its mode. DFT relaxations from its two sides gave the structures before and after it. Those could stop at 0.05 eV/Å, so either may be a shelf and no true minimum.", "top_above_the_reactants_eV": {"rev-vdW-DF2": 1.49, "r²SCAN+rVV10": 1.65, "optB88-vdW": 1.55, "RPBE": 1.54, "range": "0.16 eV, 10% of their mean size (0.16 eV without RPBE)"}, "reaction_energy_eV": {"rev-vdW-DF2": 0.14, "r²SCAN+rVV10": 0.15, "optB88-vdW": 0.17, "RPBE": 0.12, "range": "0.05 eV, 34% of their mean size (0.03 eV without RPBE)", "signs": "agree"}, "rates": {"about": "By transition-state theory, at kT/h over the highest in free energy of the top and the two sides, with no tunnelling, diffusion or count of equivalent paths. Where two fragments meet, a constant is per site, and is to be multiplied by both coverages. The adsorbate's atoms vibrate harmonically on a rigid slab, with imaginary modes and those under 50 cm⁻¹ raised to that, which understates the entropy of what is loosely bound.", "°C": [200, 300, 400], "forward": {"rev-vdW-DF2_zero_point_change_to_the_top_eV": -0.17, "rev-vdW-DF2_prefactor_over_the_top_at_300_°C_per_s": "1.4e+13", "log10_rate_constant_per_s": {"rev-vdW-DF2": [-1.0, 1.6, 3.4], "r²SCAN+rVV10": [-2.7, 0.1, 2.1], "optB88-vdW": [-1.6, 1.1, 2.9], "RPBE": [-1.4, 1.2, 3.0], "range": [1.7, 1.5, 1.3], "range_without_RPBE": [1.7, 1.5, 1.3]}}, "backward": {"rev-vdW-DF2_zero_point_change_to_the_top_eV": -0.15, "rev-vdW-DF2_prefactor_over_the_top_at_300_°C_per_s": "3.9e+12", "log10_rate_constant_per_s": {"rev-vdW-DF2": [-0.3, 2.0, 3.6], "r²SCAN+rVV10": [-1.8, 0.7, 2.5], "optB88-vdW": [-0.5, 1.8, 3.4], "RPBE": [-0.9, 1.5, 3.1], "range": [1.5, 1.3, 1.1], "range_without_RPBE": [1.5, 1.3, 1.1]}}}, "in_rev-vdW-DF2": {"apart": {"cyclo[CCCH2CHCCHCH2CH]*": "C to 2 Pt (×3); C to 1 Pt (×3)", "O*": "O to 3 Pt", "cyclo[CCCHCH2CHCCHCH]*": "C to 2 Pt (×3); C to 1 Pt (×4)", "OH*": "O to 2 Pt"}, "along_the_path": {"before": {"eV_against_the_top_on_the_structures_mesh": -1.24, "parting_C3–H4_Å": 1.1, "forming_H4–O16_Å": 2.57, "bonded": "C to 2 Pt (×3); C to 1 Pt (×3); O to 3 Pt"}, "top": {"eV_against_the_top_on_the_structures_mesh": 0.0, "parting_C3–H4_Å": 1.41, "forming_H4–O16_Å": 1.23, "bonded": "C to 2 Pt (×3); C to 1 Pt (×3); O to 2 Pt"}, "after": {"eV_against_the_top_on_the_structures_mesh": -1.24, "parting_C3–H4_Å": 3.91, "forming_H4–O16_Å": 0.98, "bonded": "C to 2 Pt (×3); C to 1 Pt (×2); O to 1 Pt"}}, "at_the_top": {"bonds_to_the_slab_Å": {"C1–Pt(s)": [2.0, 2.34], "C2–Pt(s)": [2.07, 2.15], "C6–Pt(s)": [2.2], "C8–Pt(s)": [2.01, 2.11], "C9–Pt(s)": [2.14], "C14–Pt(s)": [2.14], "O16–Pt(s)": [2.04, 2.16]}, "own_bonds_Å": {"C1–C2": 1.41, "C2–C3": 1.47, "C3–C6": 1.48, "C6–C8": 1.51, "C8–C9": 1.5, "C9–C11": 1.53, "C1–C14": 1.47, "C11–C14": 1.53, "H4–O16": 1.23}, "bader_charge_e": -0.66, "bader_charges_e": {"C1": -0.13, "C2": -0.14, "C3": -0.1, "C6": -0.01, "C8": -0.13, "C9": -0.03, "C11": 0.05, "C14": -0.02, "O16": -0.8}, "work_function_eV": {"clean": 5.95, "with_it": 4.86}, "d_band_centre_of_the_bonded_atoms_when_clean_eV": -2.18, "largest_move_of_a_slab_atom_Å": 0.27, "wavenumbers_cm-1": "1497i 198 223 234 252 283 311 350 366 393 398 418 436 453 503 553 584 654 698 716 797 825 839 860 891 906 925 953 976 1002 1072 1098 1169 1180 1192 1217 1251 1273 1312 1365 1382 1393 2851 2942 2975 2980 2993 2995", "structure_Å": "C1 0.00 0.00 1.51; C2 -1.14 -0.83 1.56; C3 -1.66 -1.83 2.52; H4 -3.02 -1.66 2.20; H5 -1.62 -1.59 3.60; C6 -1.22 -3.17 2.08; H7 -1.45 -4.02 2.74; C8 0.18 -3.17 1.49; C9 1.51 -2.79 2.04; H10 1.97 -3.62 2.61; C11 1.68 -1.47 2.80; H12 1.06 -1.52 3.73; H13 2.73 -1.41 3.14; C14 1.34 -0.17 2.07; H15 1.71 0.72 2.61; O16 -3.93 -1.17 1.54; Pt(s) -0.06 -1.74 -0.05; Pt(s) -0.33 1.33 0.05; Pt(s) -2.52 -0.40 0.09; Pt(s) -2.23 -3.50 0.16; Pt(s) 0.33 -4.56 0.05; Pt(s) 2.57 -2.78 0.19; Pt(s) 2.25 0.02 0.14; Pt(s) -4.81 -2.28 0.09"}}, "run_times": ["a search for a fragment's poses with the learned potential PET-MAD (91 atoms): 453 s on 16 vCPUs (AMD EPYC).", "a search for a step's saddles with the learned potential PET-MAD (92 atoms): 1,122 s on 16 vCPUs (Intel Xeon).", "rev-vdW-DF2 search for a saddle and its ends in our DFT code, with the learned potential PET-MAD choosing the steps (92 atoms): 3,503 s on 16 vCPUs (Intel Xeon).", "rev-vdW-DF2 relaxation of a slab in our DFT code (76 atoms): 85 s on 16 vCPUs (Intel Xeon).", "rev-vdW-DF2 single point on a slab in our DFT code, with a search for lower electronic states, 3 runs (76 to 92 atoms): 46 to 593 s each on 16 vCPUs (AMD EPYC, Intel Xeon).", "r²SCAN+rVV10 single point on a slab in our DFT code, with a search for lower electronic states, 2 runs (76 to 92 atoms): 208 to 543 s each on 16 vCPUs (AMD EPYC, Intel Xeon).", "optB88-vdW single point on a slab in our DFT code, with a search for lower electronic states, 2 runs (76 to 92 atoms): 71 to 82 s each on 16 vCPUs (AMD EPYC).", "RPBE single point on a slab in our DFT code, with a search for lower electronic states, 2 runs (76 to 92 atoms): 78 to 86 s each on 16 vCPUs (AMD EPYC).", "searches for saddles and their ends with a learned potential, and not DFT (92 atoms): 19 s on one shared H100.", "rev-vdW-DF2 force constants of an adsorbate by finite differences in our DFT code, 3 runs (92 atoms): 1,140 to 2,345 s each on 16 vCPUs (AMD EPYC, Intel Xeon)."]}